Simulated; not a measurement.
{"formula": "V5Si", "space_group": "Cmmm", "property": "optical response and colour of a metal", "method": {"name": "r²SCAN", "program": "dft", "known_error": "In our tests on 21 metals, its reflectance near 633 nm missed the measured one by 4 percentage points in the median, but by 19 to 28 in copper, TiN and AuAl₂, and in an earlier test by 38 in VN."}, "notes": ["The spectrum is that of independent particles, without local fields or spin–orbit coupling. The free electrons' damping isn't calculated, but taken as 0.1 eV. The transitions between bands are smeared by 0.1 eV, and their lifetimes, which would smooth peaks and dips, are left out.", "A reflectance is a flat surface's at normal incidence, and the colour is that of its mirror reflection in daylight. They and ε are means over polarisations. The film is free-standing and has that mean ε, and the sunlight is AM1.5G. The sphere is far smaller than the wavelength, and a value for a range is a mean over photon energy. The dip is the lowest clear local minimum from 390 to 750 nm, and its place is only rough.", "The lowest plasmon is taken as the first energy at which ε₁ rises through zero with an ε₂ under 2, or under 5 if that zero is sharp. The strongest peak of energy loss can lie far higher. Over 8 eV ε₁ often grazes zero, so the plasmon can be many eV wide, and another zero could have counted. Its energy hasn't been tested against measurement."], "caution": "The crystal's structure or ground state is in some doubt; see the notes after the results.", "values": {"unscreened_plasma_energy_of_free_electrons_eV": 3.73, "least_unscreened_plasma_energy_over_polarisations_eV": 3.51, "polarisation_of_plasmon_and_onset": "none, as they are those of the mean ε", "lowest_plasmon_eV": 20.59, "interband_onset_eV": null, "reflectance_percent": {"450 nm": 55, "550 nm": 52, "633 nm": 53, "650 nm": 53}, "permittivity_at_633_nm": {"ε1": 5.2, "ε2": 23}, "dip_in_reflectance": {"wavelength_nm": 580, "reflectance_percent": 51}, "interband_ε2": {"0.5 eV": 82, "0.75 eV": 68, "1 eV": 48, "1.25 eV": 31, "1.5 eV": 26, "2 eV": 23, "3 eV": 26, "5 eV": 8.9}, "colour_CIELAB": {"L*": 77, "a*": 1, "b*": -2, "C*": 3}, "sunlight_absorbed_by_an_opaque_piece_percent": 40, "daylight_through_a_10_nm_film_percent": 19, "width_of_hyperbolic_range_eV": 0.0, "absorption_of_a_small_sphere_in_water_um2_per_um3": {"400 to 700 nm": 9.6, "700 to 1350 nm": 4.7}, "mean_interband_ε2_from_800_to_2500_nm": 49}, "structure": {"cell": {"a": 4.222, "b": 8.736, "c": 4.247}, "sites": [["V", "2a", 0, 0, 0], ["V", "4i", 0, 0.3309, 0], ["V", "4j", 0, 0.1719, 0.5], ["Si", "2c", 0.5, 0, 0.5]], "relaxed_in": "r²SCAN", "starting_structure": "a calculated one from the Alexandria database"}, "ground_state": {"method": "r²SCAN", "program": "dft", "energy_above_hull_meV_per_atom": 103, "magnetic_order": "none"}, "notes_on_the_results": {"notes": ["The free electrons' plasma energy is 3.73 eV (3.9 along a, 3.8 along b and 3.5 along c). The mean ε₁ first rises through zero at 1.53 eV, but with an ε₂ of 26 that is too damped to count as a plasmon. The lowest zero that is sharp, or has little loss, is the plasmon at 20.59 eV.", "The mean ε₂ of the transitions between bands is already over 1 at 0.3 eV, the lowest energy that is looked at, so no onset is given. A clear window, in which it stays under 1 just above the plasmon, is looked for only where the plasmon lies under 5 eV.", "At 633 nm, depending on the polarisation, it reflects 56% along a, 53% along b and 49% along c, a contrast of 6 points by the unrounded values.", "The absorption of a small sphere of it in water has no strong, clear peak between 0.5 and 5 eV, but rises to 53 μm² per μm³ by 5 eV. The sphere's plasmon needs ε₁ near −3.5 and a small ε₂.", "From 1.15 eV to 1.72 eV, ε₁ is negative for one polarisation and positive for another, and that is the widest of several such stretches. But to count as hyperbolic it has to be larger in size than ε₂ in both, and no such range is 0.05 eV wide. Within that stretch it comes nearest at 1.44 eV, where ε is 6.5 + 29i along a, −5.8 + 26i along b and −4.3 + 26i along c.", "The remaining notes are on the crystal's structure and ground state.", "Another structure of this formula, one from Alexandria in space group Cmmm too but with its atoms arranged differently, lies 33 meV per atom below the crystal."]}, "run_times": {"this_property": ["r²SCAN single point with independent-particle optics (6 atoms, 768 k-points, 384-point k-mesh for the optics, 87 bands, k·p interpolation between the k-points): 65 s on 4 vCPUs (AMD EPYC)."]}}